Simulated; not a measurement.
{"formula": "ZnMn3O10", "space_group": "P-1", "property": "relaxed structure and formation energy", "method": {"name": "r²SCAN+U+rVV10 (U = 1.7 eV on Mn)", "program": "dft", "known_error": "On oxides and halides with a U in our tests, it missed measured formation enthalpies by 0.03 eV per atom and volumes by 2% on average. Its competing phases and elements may have used any of our builds. Put on one zero, their energies agreed within 0.13 meV per atom in nine of ten, but about one magnetic run in fifty ended in another state."}, "notes": ["The hull is built from a list of measured and predicted phases of these elements, in the same method. Most of those were relaxed by a learned potential and then loosely by DFT, which in a few left the potential's cell as it was.", "The energies of the metals with a U, and of O₂, F₂ and Cl₂, each have a shift that is fitted to measured formation enthalpies.", "A label such as Mn1 counts that element's sites, in the structure's order.", "The formation energy is relative to hcp Zn, Mn's fitted energy and O₂'s fitted energy.", "Its gap is called direct or indirect in the zone of the magnetic cell, which is twice as large as the crystal's primitive cell and folds its bands.", "In our tests on oxides, the gap in r²SCAN with a U missed measured ones by 0.5 eV on average, and was about as often too wide as too narrow.", "r²SCAN+U+rVV10 can choose the wrong magnetic order, or give one to a crystal that really has none."], "caution": "Some of these results are doubtful; see the notes after them.", "structure": {"cell": {"a": 7.568, "b": 7.563, "c": 7.85, "alpha": 114.08, "beta": 82.39, "gamma": 119.93}, "sites": [["Zn", "2i", 0.0219, 0.1039, 0.2175], ["Mn", "2i", 0.1427, 0.7146, -0.0006], ["Mn", "2i", 0.2856, 0.4288, 0.0017], ["Mn", "2i", 0.4281, 0.1431, 0.0006], ["O", "2i", 0.0392, 0.1934, 0.8564], ["O", "2i", 0.0595, 0.468, 0.4966], ["O", "2i", 0.1089, 0.5386, 0.1354], ["O", "2i", 0.2024, 0.0065, 0.5092], ["O", "2i", 0.1953, 0.8788, 0.854], ["O", "2i", 0.2204, 0.1659, 0.4924], ["O", "2i", 0.32, 0.6035, 0.8679], ["O", "2i", 0.2772, 0.279, 0.1476], ["O", "2i", 0.3911, 0.9673, 0.1344], ["O", "2i", 0.46, 0.3144, 0.8658]], "relaxed_in": "r²SCAN+U+rVV10 (U = 1.7 eV on Mn)", "before_relaxation": {"source": "a calculated one from the Alexandria database", "space_group": "P-1", "cell": {"a": 7.743, "b": 7.753, "c": 8.894, "alpha": 111.02, "beta": 92.36, "gamma": 119.89}, "sites": [["Zn", "2i", 0.0658, 0.1101, 0.1887], ["Mn", "2i", 0.1422, 0.7147, 0], ["Mn", "2i", 0.2863, 0.4293, 0.0015], ["Mn", "2i", 0.4279, 0.1425, 0.0001], ["O", "2i", 0.0103, 0.1867, 0.8681], ["O", "2i", 0.0841, 0.5214, 0.4871], ["O", "2i", 0.1365, 0.5452, 0.1219], ["O", "2i", 0.1531, 0.0885, 0.533], ["O", "2i", 0.1637, 0.8709, 0.8677], ["O", "2i", 0.2239, 0.2173, 0.4678], ["O", "2i", 0.2932, 0.5978, 0.8812], ["O", "2i", 0.3095, 0.2888, 0.1347], ["O", "2i", 0.4189, 0.9744, 0.1212], ["O", "2i", 0.4329, 0.3078, 0.8788]]}}, "values": {"formation_energy_eV_per_atom": -1.374, "energy_above_hull_meV_per_atom": 75, "band_gap_eV": 1.99, "gap_is_direct": true, "least_direct_gap_eV": 1.99, "density_g_per_cm3": 3.66, "volume_Å3_per_atom": 12.65, "magnetic_order": "antiferromagnetic", "kind_of_order_is_decided_in_this_method": false, "net_moment_μB_per_formula_unit": 0.0, "dimensions_of_bonding": 2, "is_polar": false, "nearest_neighbours_Å": {"O–O": 1.2, "Mn–O": 1.88, "Zn–O": 1.88}, "neighbours": {"Zn": "6 O (3 at 1.88 to 1.89 and 3 at 2.54 to 2.69 Å) [3 more O at 3.14 to 3.18 Å]", "Mn1, Mn2 and Mn3": "6 O at 1.88 to 1.93 Å [MnO₆ octahedron, angles 82 to 98°]", "O1, O5 and O8": "2 Mn at 1.88 to 1.89 Å and 1 Zn at 1.88 to 1.89 Å", "O2, O4 and O6": "1 O at 1.20 Å and 1 Zn at 2.54 to 2.69 Å (O–O–Zn 117 to 121°)", "O3, O7, O9 and O10": "3 Mn at 1.90 to 1.93 Å"}, "shortest_distances_of_other_pairs_Å": {"Mn–Mn": 2.85, "Zn–Zn": 3.11, "Zn–Mn": 3.24}, "lowest_mixture_of_other_formulas": [{"formula": "Zn2Mn3O8", "space_group": "Pmn2_1", "share_of_atoms": 0.464, "formation_energy_eV_per_atom": -1.841, "structure_is_by_analogy": true}, {"formula": "MnO2", "space_group": "P4_2/mnm", "share_of_atoms": 0.321, "formation_energy_eV_per_atom": -1.849, "structure_is_from": "the Materials Project"}, {"formula": "O2", "share_of_atoms": 0.214}], "energy_above_that_mixture_meV_per_atom": 75}, "notes_on_the_results": {"notes": ["A learned potential took the first steps in at least one of the crystal's relaxations, and DFT finished the one that gave this structure. No distortion of lower symmetry was looked for, except any that an order of spins or orbitals brings, so the crystal may be unstable against one.", "The crystal's relaxation moved far from the starting structure.", "Through its 6 O, Zn shares corners with 6 Mn. Through its 6 O, each Mn shares edges with 5 Mn, and corners with 2 Zn.", "The strongest bonds, judged by their lengths, form layers and separate O₂ groups, and the shortest contact between those is Zn–O at 2.54 Å.", "Another structure of this formula, one from the Materials Project in space group P1, lies 4 meV per atom above the crystal, which counts as a tie, and has nearly the same volume.", "The crystal holds O₂ or O₃ units that are hardly reduced. They gain from oxygen's fitted energy without having reacted, so it looks more stable than it is.", "The magnetic order is undecided, since the lowest states are too close to rank with confidence.", "In its magnetic order, a distortion shifts atoms by up to 0.02 Å, which is averaged out in the structure that is given.", "Occupations of the d shells' natural orbitals, out of 1 for each spin, with U = 1.7 eV on Mn: Mn1, majority 0.99 × 3, 0.50 × 2 and minority 0.33, 0.32, 0.13, 0.11 × 2; Mn2, majority 0.99 × 3, 0.50 × 2 and minority 0.33, 0.32, 0.13, 0.11 × 2; Mn3, majority 0.99 × 3, 0.50 × 2 and minority 0.33, 0.32, 0.13, 0.11 × 2."]}, "run_times": {"relaxation_and_ground_state": ["The learned potential PET-OMat, first guess at the structure, which DFT may not use (28 atoms): 29 s on 4 vCPUs (AMD EPYC).", "r²SCAN+U+rVV10 single point, 133 runs: from 9 s (28 atoms, 3×3×3 k-mesh, spin-polarised, light settings) to 61 s (28 atoms, 100 k-points, spin-polarised, light settings) on 16 vCPUs (AMD EPYC), summing to 47 min.", "r²SCAN+U+rVV10 relaxation, 21 runs (spin-polarised): from 15 s (28 atoms, 3×3×3 k-mesh, 2 steps) to 3.0 min (56 atoms, 60 k-points, 7 steps) on 16 vCPUs (AMD EPYC), summing to 20 min.", "r²SCAN+U+rVV10 single point, 317 runs (spin-polarised, light settings): from 27 s (28 atoms, 3×3×3 k-mesh) to 10 min (28 atoms, 100 k-points) on 4 vCPUs (Intel Xeon), summing to 14 h.", "r²SCAN+U+rVV10 single point, 37 runs (spin-polarised): from 15 s (28 atoms, 32 k-points, light settings) to 4.7 min (56 atoms, 60 k-points, light settings) on 16 vCPUs (Intel Xeon), summing to 65 min.", "r²SCAN+U+rVV10 relaxation, 21 runs (spin-polarised): from 23 s (56 atoms, 18 k-points, 2 steps) to 6.9 min (56 atoms, 50 k-points, 6 steps) on 16 vCPUs (Intel Xeon), summing to 56 min.", "r²SCAN+U+rVV10 single point with band energies, 2 runs (56 atoms, 72 k-points, spin-polarised): 4.8 min (bands at 71 k-points) and 6.9 min (bands at 52 k-points) on 16 vCPUs (Intel Xeon).", "Together these used 110 vCPU-hours."]}}